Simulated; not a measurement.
{"material": "amorphous SiO₂/largely crystalline HfO₂ with an oxide layer of 75% W and 25% Na", "family": "dipole layers between amorphous silica and largely crystalline hafnia", "design": {"dopant": "W", "codopant": "Na", "share": 25}, "added_cations_1e14_per_cm2": {"Na": 1.81, "W": 5.44}, "method": "Learned potentials made this structure. NEP89 quenched the two films, and PET-MAD relaxed them, and then, with every mass set to 25 u, melted the middle of the stack at 5000 K, held it at 3200 K for 4.5 ps, cooled it to 1400 K in 9 ps and then to 100 K, and relaxed it. r²SCAN at 500 eV (PAW, Γ point, dipole correction) then relaxed it for up to 12 steps, towards 0.12 eV/Å. Atoms tagged 0 stayed where the potentials put them, and those tagged 2 moved as one body. The undoped stacks' and crystalline oxides' values were calculated beforehand in the DFT code, with the same PAW files. A threshold shift is the vacuum step of a blank, which is the same stack with a layer of HfO₂, less this stack's.", "check_against_measurements": "This method missed its check: for six elements, differences between mean shifts were 0.32 V off, where 0.25 was allowed and predicting no change gives 0.44. That supports a large change's direction, and not its size. The other quantities are unchecked. No measured shift was compared for Na. No measured shift was compared for W.", "limits": "There is no silicon channel, gate metal or fixed charge, and the layer was put at the interface by hand. The potentials have no explicit long-range electrostatics. PET-MAD's energies favour large dipoles more than r²SCAN's do, so it probably exaggerates differences between layers. The slab's free faces can set its gap. The melt's height is fixed by an assumed volume for each oxide, which the added thickness mostly repeats.", "note": "This is one small glass. Its step scatters from glass to glass by 0.6 to 1.2 V, depending on the layer, so only the mean of many is a prediction. A state's shares are as the DFT code divides it among the atoms, and another division would give other shares.", "zero_of_the_shifts": "The blank only adds HfO₂ to HfO₂, which should shift nothing, yet its vacuum step lies 0.26 ± 0.05 V from that of the stack with no layer, for an unknown cause. So the zero of these shifts is unsure by about that much, and those from the blank were mostly more negative than the measured ones.", "threshold_shift_of_all_cells_V": {"mean": -0.614, "standard_error": 0.08, "cells": 126, "mean_from_the_stack_with_no_layer": -0.355}, "r2SCAN": {"vacuum_step_hafnia_less_silica_eV": -0.091, "slab_gap_eV": 2.788, "highest_filled_state_shares": {"O": 0.95, "Si": 0.0, "Hf": 0.05, "W": 0.0, "Na": 0.0}, "lowest_empty_state_shares": {"O": 0.37, "Si": 0.04, "Hf": 0.0, "W": 0.59, "Na": 0.0}, "threshold_shift_V": -1.611, "largest_force_left_eV_per_angstrom": 0.253, "dopants": {"Na": {"effective_coordination_number": 4.75, "oxygen_bond_angstrom": 2.39, "share_of_its_oxygens_on_Si": 0.5, "share_of_its_oxygens_on_Hf": 0.2}, "W": {"effective_coordination_number": 4.03, "oxygen_bond_angstrom": 1.803, "share_of_its_oxygens_on_Si": 0.29, "share_of_its_oxygens_on_Hf": 0.29}}, "Si_O_Si_bridges": 45, "oxygens_on_one_Si": 7, "O_O_bonds": 0}, "structure_from_the_learned_potentials": {"cell_angstrom": [10.5, 10.5, 30.0], "elements": "O O O O O Si Si Si Si O Si Si O O O O O O O O Si Si O O Si Si O O O O Si O O Si Si O O Si O O Si Si Si Si O Si O O O O O O Si Si O O O Si O O O O O Si O O O O O Si O O Hf O Hf Hf Hf Hf O O O O O O O O O O O Hf O O O O O O O O O O O O O O Hf Hf Hf O O O O O Hf Hf Hf O O O O O Hf Hf Hf Hf Hf Hf O Hf O Hf Hf O O O O O Hf Hf O O Hf O O O O O O O O W Na O W O O O O Na O O O W O O O W O W W O O", "tags": "011010011110010011100101011000111100001111111011100001110000000000111001221111211121211221222121121212211212212121211212122122221122111121222112111111111111111111111111111", "positions_angstrom": [[1.5, 6.109, 8.586], [0.236, 1.68, 11.586], [10.274, 9.609, 11.815], [9.453, 1.032, 5.259], [5.391, 4.421, 15.999], [4.208, 8.184, 6.264], [9.647, 2.476, 6.054], [4.792, 7.569, 13.419], [0.346, 8.157, 11.496], [3.859, 9.596, 10.589], [7.522, 5.24, 9.352], [3.072, 6.487, 8.452], [7.533, 4.379, 7.955], [9.807, 8.538, 19.165], [8.498, 3.562, 5.64], [2.8, 2.696, 7.578], [2.126, 1.416, 9.813], [9.306, 4.341, 12.493], [2.449, 0.47, 12.274], [9.347, 2.106, 7.617], [7.524, 4.675, 6.369], [10.425, 5.395, 11.955], [7.769, 8.031, 7.697], [5.48, 7.282, 11.945], [6.704, 9.218, 7.727], [10.426, 6.463, 9.089], [4.035, 9.078, 13.159], [3.265, 4.152, 5.494], [8.193, 6.123, 5.984], [9.105, 8.671, 5.457], [1.853, 1.717, 11.393], [7.01, 4.91, 13.497], [9.29, 0.493, 9.733], [7.72, 4.054, 12.255], [9.963, 10.041, 5.77], [0.976, 9.902, 5.251], [5.645, 8.907, 6.542], [2.952, 1.328, 8.442], [5.98, 0.775, 10.84], [0.193, 5.308, 10.385], [6.796, 1.073, 12.214], [3.008, 9.493, 11.947], [9.658, 0.493, 11.308], [5.013, 6.247, 10.751], [10.12, 6.972, 12.318], [2.338, 2.895, 6.021], [6.964, 2.645, 12.484], [3.68, 6.718, 9.946], [4.568, 4.875, 11.555], [3.351, 7.867, 7.617], [0.69, 3.065, 5.889], [9.98, 10.101, 7.392], [4.397, 5.188, 6.132], [5.099, 10.341, 9.873], [5.948, 9.178, 9.161], [6.152, 6.087, 9.613], [5.934, 4.643, 5.929], [2.359, 10.478, 5.866], [3.961, 5.355, 7.7], [3.424, 9.337, 5.444], [2.252, 0.192, 7.498], [2.692, 1.472, 5.271], [4.458, 0.77, 8.706], [8.807, 7.499, 6.59], [10.143, 7.243, 7.454], [4.354, 6.725, 5.517], [0.183, 7.904, 9.909], [8.791, 6.181, 9.23], [7.517, 4.307, 10.676], [9.003, 0.622, 8.174], [7.481, 0.161, 7.744], [1.932, 8.308, 11.857], [3.974, 5.001, 24.32], [5.124, 3.25, 24.745], [8.326, 8.571, 20.613], [5.554, 3.223, 19.556], [0.363, 6.757, 19.429], [0.345, 10.366, 19.318], [10.374, 3.259, 24.749], [9.372, 10.29, 20.887], [4.304, 4.853, 18.993], [4.114, 3.256, 20.99], [2.682, 3.257, 24.696], [8.163, 7.922, 16.079], [5.444, 5.001, 22.931], [9.352, 3.271, 20.775], [9.568, 5.086, 18.992], [5.443, 8.502, 22.929], [10.37, 10.258, 24.744], [5.489, 10.415, 19.353], [7.928, 10.257, 24.695], [7.97, 8.506, 22.737], [5.445, 1.504, 22.926], [4.351, 1.636, 19.074], [2.679, 10.254, 24.692], [9.376, 6.767, 20.883], [1.549, 3.242, 21.077], [2.723, 1.509, 22.737], [1.611, 1.585, 19.103], [2.721, 8.508, 22.732], [6.827, 1.573, 19.142], [5.121, 10.253, 24.742], [5.118, 6.751, 24.744], [6.84, 4.877, 19.172], [5.51, 6.477, 19.415], [1.309, 10.259, 23.219], [2.938, 1.533, 20.607], [7.972, 5.005, 22.74], [10.37, 6.755, 24.745], [8.311, 0.571, 12.144], [7.927, 6.76, 24.695], [4.969, 8.406, 19.629], [6.562, 3.253, 23.22], [8.243, 1.507, 20.582], [1.312, 3.26, 23.221], [1.577, 10.237, 20.994], [6.881, 6.825, 20.932], [7.974, 1.508, 22.738], [6.845, 10.17, 20.978], [7.931, 3.257, 24.696], [2.918, 4.931, 20.634], [3.971, 8.502, 24.318], [9.222, 8.506, 24.323], [8.257, 5.019, 20.601], [6.558, 6.753, 23.22], [9.225, 5.005, 24.324], [2.677, 6.758, 24.688], [3.977, 1.503, 24.32], [4.098, 6.566, 20.91], [0.324, 3.237, 19.32], [6.56, 10.254, 23.219], [0.193, 8.508, 22.933], [4.1, 10.345, 20.862], [6.841, 3.235, 21.136], [9.628, 1.474, 19.025], [1.583, 4.989, 19.164], [9.225, 1.508, 24.324], [3.199, 8.456, 20.703], [0.195, 1.512, 22.933], [2.722, 5.003, 22.735], [1.307, 6.757, 23.216], [2.046, 8.326, 19.038], [3.406, 3.86, 14.244], [0.193, 5.007, 22.931], [1.6, 6.789, 21.092], [3.685, 6.385, 13.517], [4.027, 9.801, 17.884], [1.352, 5.146, 12.735], [7.391, 2.648, 15.306], [2.597, 9.009, 17.161], [1.191, 8.836, 8.191], [6.02, 0.246, 13.355], [3.112, 4.667, 12.792], [4.382, 1.535, 15.013], [2.586, 3.076, 11.799], [0.273, 6.623, 17.296], [2.817, 7.346, 16.681], [3.319, 5.093, 16.743], [0.296, 3.626, 17.202], [6.006, 10.153, 16.118], [1.005, 9.863, 17.32], [4.798, 10.422, 14.778], [10.407, 5.193, 15.005], [8.101, 5.1, 16.514], [3.212, 9.706, 15.446], [6.659, 8.393, 16.703], [7.097, 9.114, 18.338], [6.958, 4.295, 15.297], [10.001, 5.144, 16.663], [5.804, 6.962, 17.365], [5.623, 8.0, 14.73]]}, "structure_after_r2SCAN": {"cell_angstrom": [10.5, 10.5, 30.0], "elements": "O O O O O Si Si Si Si O Si Si O O O O O O O O Si Si O O Si Si O O O O Si O O Si Si O O Si O O Si Si Si Si O Si O O O O O O Si Si O O O Si O O O O O Si O O O O O Si O O Hf O Hf Hf Hf Hf O O O O O O O O O O O Hf O O O O O O O O O O O O O O Hf Hf Hf O O O O O Hf Hf Hf O O O O O Hf Hf Hf Hf Hf Hf O Hf O Hf Hf O O O O O Hf Hf O O Hf O O O O O O O O W Na O W O O O O Na O O O W O O O W O W W O O", "tags": "011010011110010011100101011000111100001111111011100001110000000000111001221111211121211221222121121212211212212121211212122122221122111121222112111111111111111111111111111", "positions_angstrom": [[1.5, 6.109, 8.586], [0.239, 1.622, 11.594], [10.188, 9.561, 11.815], [9.453, 1.032, 5.259], [5.576, 4.108, 15.966], [4.208, 8.184, 6.264], [9.647, 2.476, 6.054], [4.767, 7.483, 13.364], [0.333, 8.141, 11.5], [3.884, 9.588, 10.615], [7.515, 5.276, 9.329], [3.072, 6.487, 8.452], [7.533, 4.379, 7.955], [10.181, 7.865, 19.082], [8.498, 3.562, 5.64], [2.8, 2.696, 7.578], [2.102, 1.333, 9.8], [9.336, 4.276, 12.422], [2.474, 0.446, 12.296], [9.347, 2.106, 7.617], [7.524, 4.675, 6.369], [10.449, 5.343, 11.913], [7.769, 8.031, 7.697], [5.502, 7.222, 11.907], [6.704, 9.218, 7.727], [10.423, 6.466, 9.083], [4.042, 8.987, 13.167], [3.265, 4.152, 5.494], [8.193, 6.123, 5.984], [9.105, 8.671, 5.457], [1.85, 1.655, 11.383], [7.116, 4.893, 13.526], [9.265, 0.494, 9.741], [7.735, 4.066, 12.231], [9.963, 10.041, 5.77], [0.976, 9.902, 5.251], [5.645, 8.907, 6.542], [2.952, 1.328, 8.442], [6.025, 0.768, 10.772], [0.168, 5.275, 10.332], [6.756, 1.106, 12.18], [3.034, 9.465, 11.976], [9.619, 0.472, 11.329], [5.016, 6.218, 10.708], [10.146, 6.914, 12.298], [2.338, 2.895, 6.021], [6.913, 2.685, 12.365], [3.667, 6.715, 9.945], [4.586, 4.813, 11.46], [3.351, 7.867, 7.617], [0.69, 3.065, 5.889], [9.98, 10.101, 7.392], [4.397, 5.188, 6.132], [5.1, 10.327, 9.865], [5.933, 9.158, 9.145], [6.128, 6.107, 9.536], [5.934, 4.643, 5.929], [2.359, 10.478, 5.866], [3.961, 5.355, 7.7], [3.424, 9.337, 5.444], [2.252, 0.192, 7.498], [2.692, 1.472, 5.271], [4.458, 0.77, 8.706], [8.807, 7.499, 6.59], [10.143, 7.243, 7.454], [4.354, 6.725, 5.517], [0.179, 7.896, 9.908], [8.783, 6.21, 9.204], [7.505, 4.396, 10.674], [9.003, 0.622, 8.174], [7.481, 0.161, 7.744], [1.914, 8.324, 11.838], [4.331, 4.322, 24.209], [5.481, 2.571, 24.634], [8.729, 7.885, 20.576], [5.871, 2.554, 19.432], [0.718, 6.078, 19.319], [0.642, 9.745, 19.238], [10.731, 2.581, 24.638], [9.725, 9.635, 20.811], [4.625, 4.203, 18.864], [4.458, 2.576, 20.863], [3.039, 2.579, 24.585], [8.136, 7.493, 15.737], [5.802, 4.323, 22.82], [9.69, 2.622, 20.673], [9.885, 4.461, 18.884], [5.801, 7.824, 22.818], [10.728, 9.58, 24.633], [5.849, 9.752, 19.224], [8.286, 9.578, 24.584], [8.328, 7.828, 22.626], [5.802, 0.826, 22.815], [4.659, 0.946, 18.925], [3.036, 9.576, 24.581], [9.769, 6.083, 20.816], [1.898, 2.583, 20.966], [3.08, 0.831, 22.626], [1.92, 0.933, 19.013], [3.079, 7.83, 22.621], [7.151, 0.932, 19.048], [5.478, 9.575, 24.63], [5.476, 6.073, 24.633], [7.162, 4.203, 19.067], [5.859, 5.823, 19.268], [1.667, 9.581, 23.108], [3.281, 0.854, 20.488], [8.33, 4.327, 22.628], [10.727, 6.077, 24.634], [8.274, 0.597, 12.17], [8.284, 6.081, 24.584], [5.403, 7.749, 19.616], [6.92, 2.575, 23.108], [8.56, 0.849, 20.485], [1.67, 2.581, 23.11], [1.935, 9.52, 20.843], [7.27, 6.166, 20.783], [8.331, 0.83, 22.627], [7.219, 9.496, 20.849], [8.288, 2.578, 24.585], [3.268, 4.261, 20.513], [4.329, 7.824, 24.206], [9.579, 7.828, 24.212], [8.584, 4.362, 20.497], [6.916, 6.074, 23.109], [9.582, 4.327, 24.212], [3.035, 6.08, 24.577], [4.334, 0.824, 24.209], [4.48, 5.876, 20.796], [0.644, 2.57, 19.23], [6.918, 9.576, 23.108], [0.551, 7.83, 22.822], [4.437, 9.676, 20.734], [7.177, 2.573, 21.018], [9.925, 0.821, 18.933], [1.917, 4.308, 19.039], [9.583, 0.83, 24.213], [3.593, 7.768, 20.597], [0.552, 0.833, 22.822], [3.08, 4.325, 22.624], [1.665, 6.079, 23.105], [2.579, 7.533, 18.817], [3.504, 3.764, 14.136], [0.55, 4.329, 22.82], [1.976, 6.13, 20.954], [3.639, 6.315, 13.374], [4.609, 8.881, 17.626], [1.368, 5.063, 12.68], [7.557, 2.482, 15.043], [2.939, 8.4, 17.051], [1.194, 8.841, 8.21], [5.87, 0.371, 13.297], [3.137, 4.595, 12.707], [4.551, 1.521, 15.405], [2.604, 3.022, 11.705], [0.672, 5.902, 17.171], [2.971, 6.926, 16.154], [3.442, 4.566, 16.695], [0.493, 2.916, 17.132], [6.23, 9.934, 15.948], [1.355, 9.239, 17.312], [4.888, 10.453, 14.88], [10.531, 4.43, 14.936], [8.35, 4.704, 16.559], [3.396, 9.603, 15.529], [6.684, 7.971, 16.473], [7.32, 8.701, 18.024], [7.144, 4.121, 15.268], [10.25, 4.475, 16.623], [6.061, 6.459, 17.255], [5.612, 7.707, 14.697]]}, "run_times": ["melt and quench of 2 cells with the learned potential PET-MAD, 64 runs (171 atoms): 2,325 to 6,696 s each on 4 vCPUs (AMD EPYC, Intel Xeon).", "r²SCAN relaxation, 127 runs (171 atoms): 141 to 1,203 s each on 16 vCPUs (AMD EPYC, Intel Xeon).", "HSE06 single point, 4 runs (171 atoms): 728 to 1,085 s each on 16 vCPUs (AMD EPYC, Intel Xeon)."]}